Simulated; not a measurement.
{"formula": "SrRh6SiP3", "space_group": "P-6m2", "property": "plasma frequency and Fermi velocity", "method": {"name": "r²SCAN", "program": "The DFT code and BoltzTraP2 26.3.1", "known_error": "In our tests on 28 metals, its plasma frequencies missed the measured ones by 13% in the median and were mostly too high, most of all in the magnets Fe and FeSn, at 1.7 and 2.6 times the measured."}, "notes": ["BoltzTraP2 interpolated the bands from 140 irreducible k-points. The sums over the Fermi surface are at 300 K, without spin–orbit coupling. The plasma frequency is Drude's, unscreened. All electrons are taken to have one mean free path λ, which isn't calculated. Correlations that make electrons heavier are left out."], "structure": {"cell": {"a": 7.029, "c": 3.718}, "sites": [["Sr", "1a", 0, 0, 0], ["Rh", "3j", 0.5355, 0.4645, 0], ["Rh", "3k", 0.2004, 0.7996, 0.5], ["Si", "1c", "1/3", "2/3", 0], ["P", "3k", 0.8074, 0.1926, 0.5]], "relaxed_in": "r²SCAN", "starting_structure": "a calculated one from the Open Quantum Materials Database"}, "values": {"plasma_frequency_eV": 3.14, "rms_fermi_velocity_1e5_m_per_s": 3.53, "resistivity_times_mean_free_path_1e-16_ohm_m2": 19.3, "lowest_plasma_frequency_eV": 2.95, "highest_plasma_frequency_eV": 3.23, "resistivity_times_mean_free_path_along_best_axis_1e-16_ohm_m2": 18.7, "resistivity_times_mean_free_path_along_worst_axis_1e-16_ohm_m2": 20.7}, "ground_state": {"method": "r²SCAN", "program": "dft", "energy_above_hull_meV_per_atom": 38, "magnetic_order": "none"}, "notes_on_the_results": {"notes": ["The plasma frequency is 3.23 eV in the ab plane and 2.95 along c, with a root mean square of 3.14. On their own k-mesh, these sums have 0.44 states per eV and atom at the Fermi level.", "The resistivity times λ is 18.7 × 10⁻¹⁶ Ω m² in the ab plane and 20.7 along c, with a harmonic mean of 19.3."]}, "run_times": {"this_property": ["r²SCAN single point with band energies (11 atoms, 396 k-points, bands at 56 k-points): 28 s on 4 vCPUs (AMD EPYC).", "r²SCAN single point with band energies, 2 runs (11 atoms, 396 k-points): 14 s (bands at 140 k-points) and 28 s (bands at 320 k-points) on 16 vCPUs (AMD EPYC).", "BoltzTraP2, band interpolation and Boltzmann transport, 2 runs (11 atoms, 5 bands): 3 s (56 irreducible k-points) and 3 s (140 irreducible k-points) on 4 vCPUs (AMD EPYC).", "Together these used 13 vCPU-minutes."]}}